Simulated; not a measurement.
{"formula": "La6CoRu2Au", "space_group": "R3", "property": "Bader charges", "method": {"name": "r²SCAN, with Bader's analysis of the density", "program": "our DFT code", "known_error": "In our tests on over 100 crystals, our DFT code's and VASP's mean charges of an element differed by 0.01 e in the median, and by about 0.3 e at most, in perchlorates, where our DFT code's match a calculation with all the electrons."}, "notes": ["A Bader charge is not an oxidation state: in a salt it's usually smaller, and in an alloy it also counts how the atoms share the space.", "Our own script averages the atoms' charges, and gives any maximum of the density on a bond between two like atoms of a non-metal or metalloid to those atoms.", "Electrons between the atoms, as in an electride, count as an atom's unless the density has a maximum there.", "The values leave out spin–orbit coupling.", "The remaining notes are on the crystal's structure and ground state.", "r²SCAN puts the magnetic metals Cr, Fe and Co too low in energy beside many of their compounds, so one that has been made can seem unstable, most of all where that element is among its competing phases."], "structure": {"cell": {"a": 7.192, "c": 19.664}, "sites": [["La", "9b", -0.0005, 0.6415, 0], ["La", "9b", 0.0019, 0.3531, 0.1736], ["Co", "3a", 0, 0, 0.595], ["Ru", "3a", 0, 0, 0.2435], ["Ru", "3a", 0, 0, 0.7527], ["Au", "3a", 0, 0, 0.0875]], "relaxed_in": "r²SCAN", "starting_structure": "a calculated one from the Alexandria database"}, "values": {"mean_charges_e": {"La": 1.05, "Co": -1.44, "Ru": -1.7, "Au": -1.44}, "mean_basin_volumes_Å3": {"La": 28.7, "Co": 24.7, "Ru": 31.4, "Au": 34.1}}, "ground_state": {"method": "r²SCAN", "program": "our DFT code", "energy_above_hull_meV_per_atom": 128, "magnetic_order": "none"}, "run_times": {"this_property": ["Our DFT code, r²SCAN single point with Bader charges (10 atoms, 7×7×7 k-mesh): 22 s on 16 vCPUs (AMD EPYC)."]}}